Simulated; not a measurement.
{"formula": "Ti4RhPd3", "space_group": "P4/mmm", "property": "optical response and colour of a metal", "method": {"name": "r²SCAN", "program": "dft", "known_error": "In our tests on 21 metals, its reflectance near 633 nm missed the measured one by 4 percentage points in the median, but by 19 to 28 in copper, TiN and AuAl₂, and in an earlier test by 38 in VN."}, "notes": ["The spectrum is that of independent particles, without local fields or spin–orbit coupling. The free electrons' damping isn't calculated, but taken as 0.1 eV. The transitions between bands are smeared by 0.1 eV, and their lifetimes, which would smooth peaks and dips, are left out.", "A reflectance is a flat surface's at normal incidence, and the colour is that of its mirror reflection in daylight. They and ε are means over polarisations. The film is free-standing and has that mean ε, and the sunlight is AM1.5G. The sphere is far smaller than the wavelength, and a value for a range is a mean over photon energy.", "These are the figures of the magnetic order that is given, and can change much with that order. The plasma energy and colour can be far off if the moments are false.", "The lowest plasmon is taken as the first energy at which ε₁ rises through zero with an ε₂ under 2, or under 5 if that zero is sharp. The strongest peak of energy loss can lie far higher. Over 8 eV ε₁ often grazes zero, so the plasmon can be many eV wide, and another zero could have counted. Its energy hasn't been tested against measurement.", "The remaining notes are on the crystal's structure and ground state.", "r²SCAN can give a metal moments that are too large, or that the real one lacks, and can choose the wrong order."], "structure": {"cell": {"a": 2.859, "c": 14.962}, "sites": [["Ti", "2g", 0, 0, 0.1172], ["Ti", "2g", 0, 0, 0.3733], ["Rh", "1c", 0.5, 0.5, 0], ["Pd", "1d", 0.5, 0.5, 0.5], ["Pd", "2h", 0.5, 0.5, 0.2452]], "relaxed_in": "r²SCAN", "starting_structure": "a calculated one from the Alexandria database"}, "values": {"unscreened_plasma_energy_of_free_electrons_eV": 4.19, "least_unscreened_plasma_energy_over_polarisations_eV": 3.38, "polarisation_of_plasmon_and_onset": "across c", "lowest_plasmon_eV": 11.11, "interband_onset_eV": null, "reflectance_percent": {"450 nm": 47, "550 nm": 49, "633 nm": 55, "650 nm": 57}, "permittivity_at_633_nm": {"ε1": -4.5, "ε2": 16}, "interband_ε2": {"0.5 eV": 106, "0.75 eV": 50, "1 eV": 36, "1.25 eV": 31, "1.5 eV": 24, "2 eV": 16, "3 eV": 14, "5 eV": 11}, "plasmonic_quality_−ε1/ε2_at_633_nm": 0.28, "colour_CIELAB": {"L*": 76, "a*": 3, "b*": 3, "C*": 5}, "sunlight_absorbed_by_an_opaque_piece_percent": 38, "daylight_through_a_10_nm_film_percent": 29, "width_of_hyperbolic_range_eV": 0.0, "absorption_of_a_small_sphere_in_water_um2_per_um3": {"400 to 700 nm": 16, "700 to 1350 nm": 5.1}, "mean_interband_ε2_from_800_to_2500_nm": 43}, "ground_state": {"method": "r²SCAN", "program": "dft", "energy_above_hull_meV_per_atom": 31, "magnetic_order": "antiferromagnetic"}, "notes_on_the_results": {"notes": ["The free electrons' plasma energy is 4.19 eV (4.5 across c and 3.4 along c). The plasmon is given for light polarised across c, where the crystal conducts best. That polarisation's ε₁ first rises through zero at 3.34 eV, but with an ε₂ of 15 that is too damped to count as a plasmon. The lowest zero that is sharp, or has little loss, is the plasmon at 11.11 eV.", "For light polarised across c, the ε₂ of the transitions between bands is already over 1 at 0.3 eV, the lowest energy that is looked at, so no onset is given. A clear window, in which it stays under 1 just above the plasmon, is looked for only where the plasmon lies under 5 eV.", "At 633 nm, by axis, ε is −6.0 + 19i across c and −1.4 + 10i along c. Depending on the polarisation, it reflects 60% across c and 46% along c, a contrast of 14 points.", "The absorption of a small sphere of it in water has no strong, clear peak between 0.5 and 5 eV, but rises to 49 μm² per μm³ by 5 eV. The sphere's plasmon needs ε₁ near −3.5 and a small ε₂.", "From 2.06 eV to 3.33 eV, ε₁ is negative for one polarisation and positive for another, and that is the widest of several such stretches. But to count as hyperbolic it has to be larger in size than ε₂ in both, and no such range is 0.05 eV wide. Within that stretch it comes nearest at 2.22 eV, where ε is −3.0 + 17i across c and 1.8 + 10i along c."]}, "run_times": {"this_property": ["r²SCAN single point with independent-particle optics (8 atoms, 864 k-points, 432-point k-mesh for the optics, 140 bands, k·p interpolation between the k-points, spin-polarised): 4.0 min on 4 vCPUs (AMD EPYC)."]}}